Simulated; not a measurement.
{"formula": "Ti5TaIn2", "space_group": "I4/mmm", "property": "Bader charges", "method": {"name": "r²SCAN, with Bader's analysis of the density", "program": "our DFT code", "known_error": "In our tests on over 100 crystals, our DFT code's and VASP's mean charges of an element differed by 0.01 e in the median, and by about 0.3 e at most, in perchlorates, where our DFT code's match a calculation with all the electrons."}, "notes": ["Sites are numbered by element in the order of the structure's list, and are given only where an element's atoms differ by 0.05 e or more.", "A Bader charge is not an oxidation state: in a salt it's usually smaller, and in an alloy it also counts how the atoms share the space.", "Our own script averages the atoms' charges, and gives any maximum of the density on a bond between two like atoms of a non-metal or metalloid to those atoms.", "Electrons between the atoms, as in an electride, count as an atom's unless the density has a maximum there.", "The values leave out spin–orbit coupling.", "The remaining notes are on the crystal's structure and ground state.", "r²SCAN can give a metal moments that are too large, or that the real one lacks, and can choose the wrong order."], "structure": {"cell": {"a": 4.74, "c": 13.028}, "sites": [["Ti", "2a", 0, 0, 0], ["Ti", "8g", 0, 0.5, 0.1155], ["Ta", "2b", 0, 0, 0.5], ["In", "4e", 0, 0, 0.2504]], "relaxed_in": "r²SCAN", "starting_structure": "a calculated one from the Alexandria database"}, "values": {"mean_charges_e": {"Ti": 0.76, "Ta": -1.68, "In": -1.05}, "charges_of_unlike_sites_e": {"Ti1": 0.64, "Ti2": 0.78}, "mean_basin_volumes_Å3": {"Ti": 13.6, "Ta": 27.2, "In": 25.4}}, "ground_state": {"method": "r²SCAN", "program": "our DFT code", "energy_above_hull_meV_per_atom": 20, "magnetic_order": "antiferromagnetic"}, "run_times": {"this_property": ["Our DFT code, r²SCAN single point with Bader charges (16 atoms, 400 k-points, spin-polarised): 93 s on 16 vCPUs (AMD EPYC)."]}}